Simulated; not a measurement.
{"material": "Im-3m V(110) on P-42₁c Pd₄Se(001)", "family": "joints between two conductors", "design": {"substrate": "Pd4Se", "film": "V", "fit": 1}, "method": "One abrupt interface between two stoichiometric slabs in vacuum, at 0 K, with the film strained to the substrate. Indices are on the axes of each space group's standard setting. Each crystal was relaxed beforehand in r²SCAN+rVV10 in VASP. The learned potential PET-MAD ranked its faces and endings, and with D3 chose the arrangement, and but for magnetic metals and some other magnets set the film's thinning and inner displacements and each slab's far face, which DFT holds as they are. r²SCAN+rVV10 in our DFT code (PAW, 480 eV, dipole correction) relaxed up to 6 Å on each side of the interface, and the same atoms of each slab alone, for up to three pairs of endings. The values are those of the pair with the highest work of separation less the cost of its two cuts, which is the potential's less what the bare slabs gain in DFT.", "check_against_measurements": {"summary": "The works were compared with published values for 30 pairs. The 6 pairs of solid elements, whose values rest on estimated surface energies, were 0.27 J/m² off (root mean square), but the 24 of a metal on a carbide, nitride or boride, mostly measured as liquid drops and then raised by 28% (the median by which the solid metals' calculated surface energies exceed their liquids' measured surface tensions), were 1.3 J/m² too high on average, and their differences hardly beat predicting none (1.15 against 1.26 J/m²). The work functions of 41 faces, nearly all of elements, were 0.31 eV off, and 0.11 eV too low on average. Works between other compounds, and the distance, are unchecked. About a fifth of the library was added after this comparison: most of its magnets, ordered alloys and semimetals, every crystal of over 24 atoms, and those with Pr, Nd or a noble gas.", "properties": {"work of separation": {"bar": "missed, with an error in a change of 1.18 J/m², against a bar of 0.45 and 1.44 for predicting no change", "least_change_taken_as_resolved": "1.45 J/m²"}, "contact potential": {"bar": "missed, with an error in a change of 0.41 eV, against a bar of 0.30 and 0.82 for predicting no change", "least_change_taken_as_resolved": "0.45 eV"}}}, "warnings": ["V is taken to have no magnetic order, and so has no spin here, whether or not r²SCAN would give it a moment.", "Nothing tests how far the two crystals would react in time, or whether this interface could be grown. Other faces, endings or oxygen contents can give very different values."], "caution": "Some of these results are doubtful; see the notes after them.", "substrate": {"formula": "Pd4Se", "space_group": "P-42_1c", "lattice_lengths_A": [5.255, 5.255, 5.677], "face": "(001)", "cells_in_the_ending": 1, "outer_planes_before_relaxing": "Pd₂, Pd₂ at 1.1 Å, Se at 2.0 Å, Pd₂ at 2.8 Å", "on_the_relaxed_bare_face": "each element's outermost atom lies at a depth of 0.0 Å for Pd and 1.7 Å for Se", "bare_work_function_eV": 4.77}, "film": {"formula": "V", "space_group": "Im-3m", "lattice_lengths_A": [2.979, 2.979, 2.979], "face": "(110)", "cells_in_the_ending": 1, "outer_planes_before_relaxing": "V, V at 2.1 Å", "note": "The lattice lengths are the unstrained crystal's, and the bare levels the strained film's.", "bare_work_function_eV": 5.0}, "fit": "9 cells of V(110) on 2 of Pd₄Se(001), with [1-1-1] along [110], in 55.2 Å² and 104 atoms; the film is strained by +1.8% and −4.0% in the plane and +1.8% along its normal", "values": {"work_of_separation_J_per_m2": 5.07, "shortest_distance_across_A": 2.45, "contact_potential_eV": 0.23}, "standard_errors": {}, "definitions": {"work_of_separation_J_per_m2": "The energy to part the interface into two relaxed slabs, with the film still strained.", "shortest_distance_across_A": "The shortest distance between an atom of the substrate and one of the film.", "contact_potential_eV": "The film's work function less the substrate's, on the bare faces that join."}, "search": ["the learned potential PET-MAD, with D3's dispersion, relaxed 96 placings of 3 pairs of endings, and has a work of separation of 5.24 J/m² for this one", "Pd₄Se ends, before relaxing and in one cell of its face, in Pd₂, Pd₂ at 1.1 Å, Se at 2.0 Å, Pd₂ at 2.8 Å"], "other_endings": ["in the same DFT with Pd₄Se ending in Pd₂, Se at 0.9 Å, Pd₂ at 1.8 Å, Pd₂ at 2.8 Å, which ranks 0.97 J/m² behind: contact potential +0.06 eV and work of separation 4.22 J/m², with a bare work function of 4.95 eV for Pd₄Se and V–Pd nearest across (its joined cell's furthest atom, of Se, moved 0.68 Å)", "in the same DFT with Pd₄Se ending in Se, Pd₂ at 0.9 Å, Pd₂ at 2.0 Å, Se at 2.8 Å, which ranks 1.27 J/m² behind: contact potential −0.15 eV and work of separation 3.80 J/m², with a bare work function of 5.16 eV for Pd₄Se and V–Se nearest across (its joined cell's furthest atom, of Pd, moved 1.40 Å; less sure, for a rearranged joined cell)"], "bonding": "shortest distance across 2.45 Å (V–Pd, the film's atom first); contacts within 1.17 times their covalent radii and 0.7 Å of both atoms' shortest: V–Pd 48.9 per nm² at 2.45–3.08 Å", "structure": {"cell_A": [[5.255, 5.255, 0.0], [-5.255, 5.255, 0.0], [0.0, 0.0, 40.32]], "symbols": "Se Pd Pd Pd Pd Se Pd Pd Pd Pd Se Pd Pd Pd Pd Se Pd Pd Pd Pd Se Pd Pd Pd Pd Se Pd Pd Pd Pd Se Pd Pd Pd Pd Se Pd Pd Pd Pd Se Pd Pd Pd Pd Se Pd Pd Pd Pd V V V V V V V V V V V V V V V V V V V V V V V V V V V V V V V V V V V V V V V V V V V V V V V V V V V V V V", "substrate_atoms": 50, "positions_from_the_learned_potential_A": [[2.63, 2.63, 7.37], [-1.48, 5.99, 8.39], [1.49, 4.53, 8.39], [1.2, 1.9, 9.23], [-1.19, 8.62, 9.23], [-0.0, 0.0, 10.23], [1.96, 4.01, 11.11], [-1.96, 6.51, 11.11], [-0.68, 9.1, 12.16], [0.68, 1.41, 12.15], [2.63, 2.63, 13.04], [-1.41, 5.93, 13.92], [1.41, 4.58, 13.92], [1.22, 1.95, 14.99], [-1.22, 8.56, 14.99], [5.2, 5.29, 15.86], [1.99, 4.08, 16.81], [-1.98, 6.3, 16.57], [-0.62, 9.5, 18.09], [0.73, 1.45, 17.8], [-2.36, 7.77, 18.4], [-1.66, 6.6, 20.5], [0.93, 5.47, 20.32], [0.96, 2.68, 20.28], [3.25, 4.07, 20.45], [2.63, 7.88, 7.37], [3.78, 5.99, 8.39], [-3.76, 4.53, 8.39], [1.2, 7.15, 9.23], [-1.19, 3.37, 9.23], [-0.0, 5.26, 10.23], [-3.3, 4.01, 11.11], [3.3, 6.51, 11.11], [-0.68, 3.84, 12.16], [0.68, 6.67, 12.15], [2.63, 7.88, 13.04], [3.85, 5.93, 13.92], [-3.85, 4.58, 13.92], [1.22, 7.21, 14.99], [-1.22, 3.3, 14.99], [0.06, 5.22, 15.85], [-3.39, 4.0, 16.73], [3.3, 6.55, 16.85], [-0.65, 3.9, 17.84], [0.51, 6.73, 17.8], [2.5, 7.96, 18.66], [3.96, 6.49, 20.03], [-3.98, 5.28, 20.18], [0.52, 8.11, 20.24], [-1.44, 3.94, 20.44], [3.04, 4.33, 32.95], [2.75, 5.79, 30.94], [3.04, 4.33, 28.78], [2.75, 5.79, 26.64], [3.05, 4.35, 24.52], [2.76, 5.81, 22.36], [0.12, 8.41, 32.95], [-0.17, 9.87, 30.94], [0.12, 8.42, 28.78], [-0.17, 9.88, 26.64], [0.13, 8.43, 24.49], [-0.17, 9.95, 22.3], [1.29, 2.57, 32.95], [0.99, 4.03, 30.94], [1.28, 2.58, 28.78], [0.99, 4.04, 26.67], [1.27, 2.59, 24.52], [1.0, 4.05, 22.46], [-1.63, 6.66, 32.95], [-1.92, 8.12, 30.94], [-1.64, 6.66, 28.78], [-1.92, 8.13, 26.67], [-1.64, 6.67, 24.57], [-1.9, 8.11, 22.58], [0.7, 5.49, 32.95], [0.41, 6.95, 30.94], [0.7, 5.5, 28.78], [0.42, 6.96, 26.66], [0.72, 5.5, 24.53], [0.42, 6.9, 22.44], [-0.46, 0.82, 32.95], [-0.76, 2.28, 30.94], [-0.47, 0.83, 28.78], [-0.77, 2.29, 26.64], [-0.47, 0.84, 24.46], [-0.8, 2.33, 22.38], [-3.38, 4.91, 32.95], [-3.68, 6.37, 30.94], [-3.39, 4.91, 28.78], [-3.7, 6.38, 26.66], [-3.42, 4.92, 24.48], [-3.7, 6.44, 22.41], [-1.05, 3.74, 32.95], [-1.34, 5.2, 30.94], [-1.05, 3.75, 28.78], [-1.35, 5.21, 26.67], [-1.07, 3.74, 24.53], [-1.34, 5.21, 22.6], [2.46, 7.24, 32.95], [-3.09, 3.45, 30.94], [2.45, 7.25, 28.78], [-3.11, 3.46, 26.64], [2.44, 7.26, 24.47], [-3.19, 3.47, 22.35]], "relaxed_positions_A": [[2.63, 2.63, 7.37], [-1.48, 5.99, 8.39], [1.49, 4.53, 8.39], [1.2, 1.9, 9.23], [-1.19, 8.62, 9.23], [-0.0, 0.0, 10.23], [1.96, 4.01, 11.11], [-1.96, 6.51, 11.11], [-0.68, 9.1, 12.16], [0.68, 1.41, 12.15], [2.63, 2.63, 13.04], [-1.41, 5.93, 13.92], [1.41, 4.58, 13.92], [1.22, 1.95, 14.99], [-1.22, 8.56, 14.99], [5.22, 5.28, 15.86], [1.96, 4.07, 16.79], [-2.0, 6.32, 16.58], [-0.6, 9.44, 18.08], [0.69, 1.42, 17.82], [-2.42, 7.77, 18.41], [-1.7, 6.6, 20.51], [0.85, 5.44, 20.4], [0.97, 2.65, 20.36], [3.24, 4.08, 20.47], [2.63, 7.88, 7.37], [3.78, 5.99, 8.39], [-3.76, 4.53, 8.39], [1.2, 7.15, 9.23], [-1.19, 3.37, 9.23], [-0.0, 5.26, 10.23], [-3.3, 4.01, 11.11], [3.3, 6.51, 11.11], [-0.68, 3.84, 12.16], [0.68, 6.67, 12.15], [2.63, 7.88, 13.04], [3.85, 5.93, 13.92], [-3.85, 4.58, 13.92], [1.22, 7.21, 14.99], [-1.22, 3.3, 14.99], [0.05, 5.22, 15.85], [-3.39, 3.99, 16.76], [3.27, 6.51, 16.79], [-0.65, 3.85, 17.82], [0.46, 6.7, 17.82], [2.48, 7.87, 18.65], [3.98, 6.49, 20.1], [-4.0, 5.26, 20.19], [0.53, 8.08, 20.29], [-1.48, 3.9, 20.41], [3.07, 4.33, 33.05], [2.77, 5.79, 31.05], [3.06, 4.33, 28.89], [2.78, 5.78, 26.7], [3.09, 4.35, 24.57], [2.76, 5.82, 22.4], [0.15, 8.42, 33.05], [-0.15, 9.88, 31.05], [0.14, 8.42, 28.89], [-0.15, 9.88, 26.7], [0.17, 8.44, 24.55], [-0.16, 9.95, 22.34], [1.31, 2.58, 33.05], [1.02, 4.04, 31.05], [1.31, 2.58, 28.89], [1.03, 4.04, 26.74], [1.3, 2.58, 24.57], [1.05, 4.03, 22.51], [-1.61, 6.67, 33.05], [-1.9, 8.13, 31.05], [-1.61, 6.67, 28.89], [-1.89, 8.12, 26.73], [-1.61, 6.66, 24.61], [-1.88, 8.12, 22.59], [0.73, 5.5, 33.05], [0.44, 6.96, 31.05], [0.72, 5.5, 28.89], [0.45, 6.95, 26.73], [0.75, 5.5, 24.59], [0.43, 6.95, 22.5], [-0.44, 0.83, 33.05], [-0.73, 2.29, 31.05], [-0.44, 0.83, 28.89], [-0.75, 2.3, 26.69], [-0.45, 0.85, 24.53], [-0.73, 2.3, 22.4], [-3.36, 4.91, 33.05], [-3.65, 6.37, 31.05], [-3.36, 4.92, 28.89], [-3.67, 6.39, 26.7], [-3.39, 4.92, 24.53], [-3.65, 6.38, 22.44], [-1.02, 3.75, 33.05], [-1.32, 5.21, 31.05], [-1.03, 3.75, 28.89], [-1.32, 5.22, 26.73], [-1.04, 3.75, 24.56], [-1.27, 5.18, 22.56], [2.48, 7.25, 33.05], [-3.07, 3.46, 31.05], [2.48, 7.25, 28.89], [-3.08, 3.47, 26.69], [2.49, 7.26, 24.53], [-3.13, 3.47, 22.4]], "largest_force_eV_per_A": 0.055}, "notes_on_the_results": {"warnings": ["The joined cell has rearranged, moving an atom of Pd in Pd₄Se by 1.3 Å, and another search could end elsewhere."]}, "run_times": ["structure search with the learned potential PET-MAD and D3 (104 atoms): 259 s on 16 vCPUs (AMD EPYC).", "r²SCAN+rVV10 relaxation of a slab in our DFT code, 7 runs (50 to 104 atoms): 68 to 473 s each on 16 vCPUs (AMD EPYC, Intel Xeon).", "r²SCAN+rVV10 single point of a slab in our DFT code, 7 runs (50 to 104 atoms): 40 to 605 s each on 16 vCPUs (Intel Xeon)."]}